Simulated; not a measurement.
{"step": "CHNH2* → NH2* + CH*", "face": "Ni₂Al₃(10-11)", "about": "Part of a network of reactions for the thermal atomic layer deposition of Ni2Al3 on itself. The slab was cut from the crystal at rev-vdW-DF2's lattice (a = 4.023, c = 4.895 Å), and is 8.5 Å thick, with its lowest 56% of atoms held and Al outermost. In rev-vdW-DF2 it had the lowest surface energy of 27 endings of 9 low-index faces that aren't polar, each in its smallest cell, at chemical potentials midway between those of the film's equilibria with its two neighbouring solids. In rev-vdW-DF2's tests of this slab with Cl, CO and an adatom, a finer k-mesh than the energies' moved an energy of adsorption by up to 0.01 eV (0.9%), a wider cell (where the site was the same) by 0.01 eV (0.9%), and more held layers by 0.04 eV (2.9%), where the percentages are of those energies' mean size.", "method": "Plane-wave PAW DFT in our DFT code. rev-vdW-DF2 made the structures and vibrations, from starts that learned potentials proposed, and r²SCAN+rVV10, optB88-vdW and RPBE are single points on those structures. optB88-vdW is close kin to rev-vdW-DF2, so their agreement shows little, and RPBE has no dispersion, so it binds large fragments too weakly. A star marks what is adsorbed. Each fragment is alone in its cell on a clean face, where a film that grows is crowded and rough. Energies are electronic, with no zero-point energy unless they say so. The slab is Al60Ni30, with its lowest 50 atoms held, in a cell of 1.21 nm² by 25 Å, with a dipole correction. Its k-mesh is 2×2 shifted for structures and 3×3 for energies, which are extrapolated from a Gaussian smearing of 0.2 eV. Each energy had a search for lower electronic states. rev-vdW-DF2's also tested for a magnet, and the other methods have spin only where it found one. Wavenumbers are with the slab held still, so by the reduced mass the stretch of a bond to one of its atoms is too low, by up to about half where that atom is much the lighter. Reactants and products are each at their lowest found, and apart, from runs that aren't among those timed here. Atoms count as bonded within 1.22 times the sum of their covalent radii plus 0.1 Å, and hollows of different stacking aren't told apart.", "search": "The learned potential PET-MAD began 18 scans and 40 guesses with the bonds half made, and refined the lowest, which it also tried at 24 other places. Another learned potential climbed from 32 copies of the lowest tops. DFT tried 3 of the lowest paths, and a lower one may exist. Moves between sites and conformers are taken to be faster than the step. One calculator jumped between all these structures, which is the likely cause of any warning on its trajectory's energy.", "known_errors": ["Against 15 barriers of small molecules on Ru, Rh, Ir and NiAl, derived from measurements (three are those of functionals that match molecular beams, one of them RPBE), the mean absolute error was 0.41 eV (46% of the mean size) in rev-vdW-DF2, 0.50 (55%) in r²SCAN+rVV10, 0.35 (39%) in optB88-vdW and 0.16 (18%) in RPBE. On average rev-vdW-DF2 put the 7 from the gas 0.56 eV (77%) too low, the 5 splittings on the surface 0.29 eV (31%) too low and the 3 recombinations 0.28 eV (22%) too high. In rev-vdW-DF2, 29 differences between them of over 0.2 eV (0.87 on average) were 58% off, and 86% had the right sign. So rev-vdW-DF2 missed our pass mark (0.2 eV and 25%, with differences under 50% off and 85% right in sign). RPBE met it. Trends between faces are barely tested. No measured case had a halogen, a precursor or a large ligand, or was on Mo or a silicide.", "A random 162 steps were searched again on PET-MAD alone, about three times as hard and from another seed. In rev-vdW-DF2 its top was over 0.1 eV lower (about 14% of a typical barrier) in 24, and that much higher in 11. Only 10 of the lower ones were converged saddles that lead to the products, and those were at most 0.5 eV lower.", "As a test of the program alone, VASP made r²SCAN+rVV10 single points on the same structures for 1099 steps of smaller fragments without spin. Its barriers differed from our DFT code's by a mean 0.004 eV (0.6% of their mean size), and by at most 0.03."], "outcome": "The top is a saddle that was converged on DFT's forces, with a negative curvature along its mode. DFT relaxations from its two sides gave the structures before and after it. Those could stop at 0.05 eV/Å, so either may be a shelf and no true minimum.", "top_above_the_reactants_eV": {"rev-vdW-DF2": 0.85, "r²SCAN+rVV10": 0.79, "optB88-vdW": 0.85, "RPBE": 0.92, "range": "0.13 eV, 15% of their mean size (0.06 eV without RPBE)"}, "reaction_energy_eV": {"rev-vdW-DF2": -2.05, "r²SCAN+rVV10": -2.39, "optB88-vdW": -2.09, "RPBE": -2.01, "range": "0.38 eV, 18% of their mean size (0.34 eV without RPBE)", "signs": "agree"}, "rates": {"about": "By transition-state theory, at kT/h over the highest in free energy of the top and the two sides, with no tunnelling, diffusion or count of equivalent paths. Where two fragments meet, a constant is per site, and is to be multiplied by both coverages. The adsorbate's atoms vibrate harmonically on a rigid slab, with imaginary modes and those under 50 cm⁻¹ raised to that, which understates the entropy of what is loosely bound.", "°C": [200, 300, 400], "forward": {"rev-vdW-DF2_zero_point_change_to_the_top_eV": -0.11, "rev-vdW-DF2_prefactor_over_the_top_at_300_°C_per_s": "2.1e+13", "log10_rate_constant_per_s": {"rev-vdW-DF2": [5.3, 6.8, 7.9], "r²SCAN+rVV10": [6.0, 7.3, 8.3], "optB88-vdW": [5.3, 6.8, 7.8], "RPBE": [4.5, 6.2, 7.3], "range": [1.5, 1.1, 1.0], "range_without_RPBE": [0.7, 0.5, 0.5]}}, "backward": {"rev-vdW-DF2_zero_point_change_to_the_top_eV": -0.03, "rev-vdW-DF2_prefactor_over_the_top_at_300_°C_per_s": "1.5e+13", "log10_rate_constant_per_s": {"rev-vdW-DF2": [-17.5, -12.1, -8.3], "r²SCAN+rVV10": [-20.4, -14.5, -10.3], "optB88-vdW": [-17.9, -12.4, -8.6], "RPBE": [-17.8, -12.3, -8.5], "range": [2.9, 2.4, 2.0], "range_without_RPBE": [2.9, 2.4, 2.0]}}}, "in_rev-vdW-DF2": {"apart": {"CHNH2*": "C to 2 Al; N to 1 Al", "CH*": "C to 4 Al", "NH2*": "N to 2 Al"}, "along_the_path": {"before": {"eV_against_the_top_on_the_structures_mesh": -0.27, "parting_C1–N3_Å": 1.53, "bonded": "C to 3 Al; N to 1 Al"}, "top": {"eV_against_the_top_on_the_structures_mesh": 0.0, "parting_C1–N3_Å": 1.9, "bonded": "C to 4 Al; N to 1 Al"}, "after": {"eV_against_the_top_on_the_structures_mesh": -2.85, "parting_C1–N3_Å": 3.28, "bonded": "C to 4 Al; N to 2 Al"}}, "at_the_top": {"bonds_to_the_slab_Å": {"C1–Al(s)": [2.1, 2.1, 2.25, 2.46], "N3–Al(s)": [1.89]}, "own_bonds_Å": {"C1–H2": 1.1, "N3–H4": 1.02, "N3–H5": 1.02}, "bader_charge_e": -1.95, "bader_charges_e": {"C1": -1.5, "H2": 0.03, "N3": -1.21, "H4": 0.36, "H5": 0.36}, "work_function_eV": {"clean": 3.87, "with_it": 3.46}, "largest_move_of_a_slab_atom_Å": 0.35, "wavenumbers_cm-1": "522i 142 182 392 411 482 609 652 716 716 981 1490 2951 3353 3463", "structure_Å": "C1 0.00 0.00 1.13; H2 0.30 0.50 2.07; N3 -0.87 -1.45 1.99; H4 -1.62 -1.06 2.57; H5 -0.17 -1.93 2.57; Al(s) 1.58 -0.84 0.02; Al(s) -1.49 0.99 0.02; Al(s) 1.12 1.88 0.01; Al(s) -1.03 -1.73 0.13"}}, "run_times": ["a search for a fragment's poses with the learned potential PET-MAD (95 atoms): 215 s on 16 vCPUs (Intel Xeon).", "a search for a step's saddles with the learned potential PET-MAD (95 atoms): 911 s on 16 vCPUs (AMD EPYC).", "rev-vdW-DF2 search for a saddle and its ends in our DFT code, with the learned potential PET-MAD choosing the steps, 2 runs (95 atoms): 487 to 740 s each on 16 vCPUs (AMD EPYC, Intel Xeon).", "rev-vdW-DF2 relaxation of a slab in our DFT code (90 atoms): 31 s on 16 vCPUs (AMD EPYC).", "rev-vdW-DF2 single point on a slab in our DFT code, with a search for lower electronic states, 3 runs (90 to 95 atoms): 43 to 650 s each on 16 vCPUs (AMD EPYC, Intel Xeon).", "r²SCAN+rVV10 single point on a slab in our DFT code, with a search for lower electronic states, 2 runs (90 to 95 atoms): 121 to 135 s each on 16 vCPUs (AMD EPYC).", "optB88-vdW single point on a slab in our DFT code, with a search for lower electronic states, 2 runs (90 to 95 atoms): 32 to 56 s each on 16 vCPUs (AMD EPYC).", "RPBE single point on a slab in our DFT code, with a search for lower electronic states, 2 runs (90 to 95 atoms): 42 to 46 s each on 16 vCPUs (AMD EPYC).", "searches for saddles and their ends with a learned potential, and not DFT (95 atoms): 9 s on one shared H100.", "rev-vdW-DF2 force constants of an adsorbate by finite differences in our DFT code (95 atoms): 1,020 s on 16 vCPUs (Intel Xeon)."]}